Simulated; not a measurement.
{"formula": "Ba6As2PS", "space_group": "P2_1/c", "property": "Bader charges", "method": {"name": "r²SCAN+rVV10, with Bader's analysis of the density", "program": "our DFT code", "known_error": "In our tests on over 100 crystals, our DFT code's and VASP's mean charges of an element differed by 0.01 e in the median, and by about 0.3 e at most, in perchlorates, where our DFT code's match a calculation with all the electrons."}, "notes": ["Sites are numbered by element in the order of the structure's list, and are given only where an element's atoms differ by 0.05 e or more.", "A Bader charge is not an oxidation state: in a salt it's usually smaller, and in an alloy it also counts how the atoms share the space.", "Our own script averages the atoms' charges, and gives any maximum of the density on a bond between two like atoms of a non-metal or metalloid to those atoms.", "Electrons between the atoms, as in an electride, count as an atom's unless the density has a maximum there."], "caution": "The crystal's structure or ground state is in some doubt; see the notes after the results.", "structure": {"cell": {"a": 7.742, "b": 8.682, "c": 13.727, "beta": 123.59}, "sites": [["Ba", "4e", 0.0989, 0.0603, 0.25], ["Ba", "4e", 0.2543, 0.69, 0.0752], ["Ba", "4e", 0.3974, 0.1857, 0.0759], ["As", "4e", 0.2975, 0.0986, 0.75], ["P", "2a", 0, 0, 0], ["S", "2d", 0.5, 0, 0.5]], "relaxed_in": "r²SCAN+rVV10", "starting_structure": "a calculated one from the Alexandria database"}, "values": {"mean_charges_e": {"Ba": 1.22, "As": -1.94, "P": -1.91, "S": -1.52}, "charges_of_unlike_sites_e": {"Ba1": 1.16, "Ba2": 1.25, "Ba3": 1.24}, "mean_basin_volumes_Å3": {"Ba": 33.9, "As": 51.8, "P": 41.4, "S": 36.1}}, "ground_state": {"method": "r²SCAN+rVV10", "program": "our DFT code", "energy_above_hull_meV_per_atom": 90, "magnetic_order": "ferromagnetic", "kind_of_order_is_decided_in_this_method": false}, "notes_on_the_results": {"notes": ["The remaining notes are on the crystal's structure and ground state.", "The magnetic order is undecided, since a rougher run with opposed spins, which are slight within the atomic spheres, ended near or below parallel spins and wasn't followed up. DFT often gives a metal weak moments that the real one lacks, so this one's may not be real."]}, "run_times": {"this_property": ["Our DFT code, r²SCAN+rVV10 single point with Bader charges (20 atoms, 120 k-points, spin-polarised): 2.1 min on 16 vCPUs (AMD EPYC)."]}}